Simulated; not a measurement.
{"formula": "Fe14ZnSi", "space_group": "P4/mmm", "property": "relaxed structure and formation energy", "method": {"name": "r²SCAN", "program": "dft", "known_error": "On magnetic metals in our tests, it missed measured formation enthalpies by 0.08 eV per atom and volumes by 2% on average. Its competing phases and elements may have used any of our builds. Put on one zero, their energies agreed within 0.13 meV per atom in nine of ten, but about one magnetic run in fifty ended in another state."}, "notes": ["A learned potential took the relaxation's first steps, and DFT finished it. No distortion of lower symmetry was looked for, except any that an order of spins or orbitals brings, so the crystal may be unstable against one.", "The hull is built from a list of measured and predicted phases of these elements, in the same method. Most of those were relaxed by a learned potential and then loosely by DFT, which in a few left the potential's cell as it was.", "In our tests the cohesive energies of 22 transition metals missed by 0.4 eV per atom on average, and a compound carries its elements' errors in proportion.", "The states at the Fermi level are averaged over about 0.1 eV.", "A label such as Fe1 counts that element's sites, in the structure's order.", "The formation energy is relative to ferromagnetic bcc Fe, hcp Zn and diamond Si.", "Our list of phases has no other structure of this formula, so none was compared.", "r²SCAN puts the magnetic metals Cr, Fe and Co too low in energy beside many of their compounds, so one that has been made can seem unstable, most of all where that element is among its competing phases. In our tests, the formation energies of CoSb, Co₂P, Zr₂Co, HfCo₂, FeGe, FeSi and Cr₃Si lay about 0.1 to 0.2 eV per atom above measured ones, but those of Pt's alloys with Cr or Fe (CrPt₃, FePt, FePt₃ and Fe₃Pt) lay about as far below.", "r²SCAN can give a metal moments that are too large, or that the real one lacks, and can choose the wrong order."], "values": {"formation_energy_eV_per_atom": -0.054, "energy_above_hull_meV_per_atom": 16, "cohesive_energy_eV_per_atom": 4.52, "band_gap_eV": 0.0, "states_at_fermi_level_per_eV_per_atom": 0.55, "unenhanced_sommerfeld_coefficient_mJ_per_K2_per_mol_of_atoms": 1.31, "density_g_per_cm3": 7.76, "volume_Å3_per_atom": 11.71, "magnetic_order": "ferromagnetic", "kind_of_order_is_decided_in_this_method": true, "net_moment_μB_per_formula_unit": 35.77, "dimensions_of_bonding": 3, "is_polar": false, "nearest_neighbours_Å": {"Fe–Fe": 2.46, "Fe–Si": 2.48, "Fe–Zn": 2.5}, "neighbours": {"Fe1": "12 Fe (8 at 2.48 and 4 at 2.87 Å) and 2 Zn at 2.84 Å", "Fe2": "12 Fe (8 at 2.46 and 4 at 2.87 Å) and 2 Si at 2.84 Å", "Fe3": "10 Fe (8 at 2.49 and 2 at 2.84 Å), 2 Zn at 2.87 Å and 2 Si at 2.87 Å", "Fe4": "14 Fe (8 at 2.47, 2 at 2.84 and 4 at 2.87 Å)", "Fe5": "12 Fe (6 at 2.46 to 2.49 and 6 at 2.80 to 2.89 Å), 1 Si at 2.48 Å and 1 Zn at 2.50 Å", "Zn": "14 Fe (8 at 2.50, 2 at 2.84 and 4 at 2.87 Å)", "Si": "14 Fe (8 at 2.48, 2 at 2.84 and 4 at 2.87 Å)"}, "lowest_mixture_of_other_formulas": [{"formula": "Fe13Si", "space_group": "P2/m", "share_of_atoms": 0.753, "formation_energy_eV_per_atom": -0.077, "structure_is_from": "our own calculations"}, {"formula": "Fe17Si", "space_group": "C2/m", "share_of_atoms": 0.156, "formation_energy_eV_per_atom": -0.06, "structure_is_from": "our own calculations"}, {"formula": "Fe4Zn9", "space_group": "I-43m", "share_of_atoms": 0.09, "formation_energy_eV_per_atom": -0.031, "structure_is_from": "the Materials Project"}], "energy_above_that_mixture_meV_per_atom": 16}, "structure": {"cell": {"a": 5.744, "c": 5.676}, "sites": [["Fe", "1a", 0, 0, 0], ["Fe", "1c", 0.5, 0.5, 0], ["Fe", "2e", 0, 0.5, 0.5], ["Fe", "2f", 0, 0.5, 0], ["Fe", "8r", 0.2515, 0.2515, 0.2467], ["Zn", "1b", 0, 0, 0.5], ["Si", "1d", 0.5, 0.5, 0.5]], "relaxed_in": "r²SCAN", "before_relaxation": {"source": "a calculated one from the Alexandria database", "space_group": "P4/mmm", "cell": {"a": 5.697, "c": 5.717}, "sites": [["Fe", "1a", 0, 0, 0], ["Fe", "1c", 0.5, 0.5, 0], ["Fe", "2e", 0, 0.5, 0.5], ["Fe", "2f", 0, 0.5, 0], ["Fe", "8r", 0.2526, 0.2526, 0.2465], ["Zn", "1b", 0, 0, 0.5], ["Si", "1d", 0.5, 0.5, 0.5]]}}, "notes_on_the_results": {"notes": ["The relaxed crystal is itself among the listed phases, one from Alexandria."]}, "run_times": {"relaxation_and_ground_state": ["The learned potential PET-OMat, first guess at the structure, which DFT may not use (16 atoms): 7 s on 4 vCPUs (Intel Xeon).", "r²SCAN single point, 18 runs (16 atoms): from 10 s (180 k-points, light settings) to 39 s (180 k-points, spin-polarised, light settings) on 4 vCPUs (AMD EPYC), summing to 8.2 min.", "r²SCAN single point, 9 runs (spin-polarised): from 11 s (16 atoms, 180 k-points, light settings) to 41 s (16 atoms, 1,134 k-points) on 16 vCPUs (AMD EPYC), summing to 3.8 min.", "r²SCAN relaxation, 4 runs (16 atoms, 200 k-points, spin-polarised): from 18 s (2 steps) to 50 s (12 steps) on 16 vCPUs (AMD EPYC), summing to 1.8 min.", "r²SCAN single point, 3 runs (16 atoms, 180 k-points, spin-polarised, light settings): 57 to 88 s each on 4 vCPUs (AMD EPYC), summing to 3.6 min.", "r²SCAN single point with band energies (16 atoms, 1,134 k-points, bands at 115 k-points, spin-polarised): 38 s on 16 vCPUs (AMD EPYC).", "Together these used 2.4 vCPU-hours."]}}